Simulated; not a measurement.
{"material": "amorphous SiO₂/largely crystalline HfO₂ with an oxide layer of 75% Ti and 25% Ce", "family": "dipole layers between amorphous silica and largely crystalline hafnia", "design": {"dopant": "Ti", "codopant": "Ce", "share": 25}, "added_cations_1e14_per_cm2": {"Ce": 1.81, "Ti": 5.44}, "method": "Learned potentials made this structure. NEP89 quenched the two films, and PET-MAD relaxed them, and then, with every mass set to 25 u, melted the middle of the stack at 5000 K, held it at 3200 K for 4.5 ps, cooled it to 1400 K in 9 ps and then to 100 K, and relaxed it. r²SCAN at 500 eV (PAW, Γ point, dipole correction) then relaxed it for up to 12 steps, towards 0.12 eV/Å. Atoms tagged 0 stayed where the potentials put them, and those tagged 2 moved as one body. The undoped stacks' and crystalline oxides' values were calculated beforehand in the DFT code, with the same PAW files. A threshold shift is the vacuum step of a blank, which is the same stack with a layer of HfO₂, less this stack's.", "check_against_measurements": "This method missed its check: for six elements, differences between mean shifts were 0.32 V off, where 0.25 was allowed and predicting no change gives 0.44. That supports a large change's direction, and not its size. The other quantities are unchecked. No measured shift was compared for Ce. Measured with Ti alone, in other stacks: about +0.25 V for 1 nm of its oxide (Maeng et al., Applied Physics Letters 96, 082905, 2010).", "limits": "There is no silicon channel, gate metal or fixed charge, and the layer was put at the interface by hand. The potentials have no explicit long-range electrostatics. PET-MAD's energies favour large dipoles more than r²SCAN's do, so it probably exaggerates differences between layers. The slab's free faces can set its gap. The melt's height is fixed by an assumed volume for each oxide, which the added thickness mostly repeats.", "note": "This is one small glass. Its step scatters from glass to glass by 0.6 to 1.2 V, depending on the layer, so only the mean of many is a prediction. A state's shares are as the DFT code divides it among the atoms, and another division would give other shares.", "zero_of_the_shifts": "The blank only adds HfO₂ to HfO₂, which should shift nothing, yet its vacuum step lies 0.26 ± 0.05 V from that of the stack with no layer, for an unknown cause. So the zero of these shifts is unsure by about that much, and those from the blank were mostly more negative than the measured ones.", "threshold_shift_of_all_cells_V": {"mean": -0.278, "standard_error": 0.061, "cells": 122, "mean_from_the_stack_with_no_layer": -0.015}, "r2SCAN": {"vacuum_step_hafnia_less_silica_eV": -0.373, "slab_gap_eV": 1.948, "highest_filled_state_shares": {"O": 0.89, "Si": 0.01, "Hf": 0.01, "Ti": 0.01, "Ce": 0.08}, "lowest_empty_state_shares": {"O": 0.04, "Si": 0.0, "Hf": 0.0, "Ti": 0.01, "Ce": 0.95}, "threshold_shift_V": -1.249, "largest_force_left_eV_per_angstrom": 1.765, "dopants": {"Ce": {"effective_coordination_number": 3.56, "oxygen_bond_angstrom": 2.084, "share_of_its_oxygens_on_Si": 0.17, "share_of_its_oxygens_on_Hf": 0.33}, "Ti": {"effective_coordination_number": 4.12, "oxygen_bond_angstrom": 1.86, "share_of_its_oxygens_on_Si": 0.28, "share_of_its_oxygens_on_Hf": 0.68}}, "Si_O_Si_bridges": 44, "oxygens_on_one_Si": 9, "O_O_bonds": 0}, "structure_from_the_learned_potentials": {"cell_angstrom": [10.5, 10.5, 29.0], "elements": "O Si O Si O O O Si Si Si Si O O O O O O O Si O O O O O O O O Si Si O O O Si Si Si Si O O O O O Si O Si Si O O Si O O O Si Si Si O O Si O O O O O O O O O O Si Si O O Si O O O O Hf O Hf O Hf O O O O O O O Hf O O O O Hf O Hf Hf Hf Hf Hf O O O O O O O O Hf Hf O O O O O O O O Hf Hf O O Hf O Hf O O Hf O Hf O Hf O O Hf O Hf O Hf Hf O Hf O O O O O Ti Ti O O O Ce O O Ti O O O Ti O Ti O O Ce O O Ti", "tags": "111000110111011110001100110111010010110011110001111000000001000001000001122112111111121221121221221122221211112111222112122222222112112122121122111111111111111111111111", "positions_angstrom": [[7.382, 6.066, 15.988], [3.198, 1.916, 12.472], [7.136, 2.217, 10.251], [8.991, 2.382, 6.435], [5.299, 9.043, 7.334], [9.316, 6.219, 5.349], [10.442, 6.005, 16.096], [10.246, 10.362, 10.49], [4.609, 7.704, 7.917], [2.183, 4.732, 11.524], [7.72, 2.887, 11.598], [1.394, 10.49, 10.305], [9.418, 9.768, 7.696], [9.835, 0.067, 12.036], [7.139, 5.381, 9.872], [3.055, 6.202, 11.494], [4.389, 5.142, 9.587], [3.86, 3.095, 8.222], [1.38, 1.75, 6.794], [6.755, 5.609, 5.342], [1.967, 1.134, 13.28], [4.475, 7.683, 9.566], [10.026, 8.776, 5.348], [5.055, 3.831, 6.083], [6.689, 4.049, 12.075], [9.197, 0.797, 9.662], [8.08, 2.36, 7.789], [4.45, 6.405, 10.585], [9.702, 5.099, 11.319], [8.479, 5.963, 12.05], [10.437, 7.407, 7.547], [9.189, 3.558, 11.313], [5.292, 5.45, 6.015], [2.692, 6.386, 6.366], [2.603, 0.865, 9.544], [8.342, 5.941, 8.975], [5.677, 6.455, 11.649], [9.738, 5.631, 9.778], [0.071, 2.704, 6.707], [8.96, 0.892, 5.73], [2.052, 4.257, 9.957], [8.61, 0.404, 13.077], [9.041, 3.384, 15.488], [5.929, 6.557, 15.388], [9.948, 10.167, 6.198], [8.339, 5.241, 7.534], [8.464, 3.611, 5.516], [7.776, 1.361, 9.04], [5.623, 8.044, 14.796], [5.103, 5.287, 14.77], [4.586, 1.348, 13.085], [4.161, 2.634, 6.7], [5.199, 0.071, 7.849], [8.218, 5.172, 5.915], [0.951, 0.298, 6.196], [2.693, 2.35, 6.028], [10.4, 7.28, 5.916], [2.547, 5.174, 7.459], [3.906, 0.121, 8.827], [10.127, 8.806, 10.003], [8.208, 7.57, 8.816], [5.4, 6.366, 7.382], [3.919, 6.022, 5.332], [6.625, 0.3, 8.557], [1.715, 1.569, 8.357], [3.176, 1.65, 10.832], [4.995, 1.237, 6.723], [9.597, 8.398, 8.546], [3.162, 4.442, 8.787], [3.12, 7.67, 7.26], [1.366, 6.71, 5.514], [6.991, 5.523, 11.493], [7.369, 9.894, 12.961], [1.875, 9.761, 23.664], [1.876, 6.263, 23.668], [6.657, 0.501, 15.308], [4.066, 4.576, 19.615], [1.874, 2.76, 23.664], [6.502, 9.895, 18.377], [0.232, 6.158, 19.852], [4.009, 8.165, 19.506], [5.445, 6.343, 19.839], [0.176, 2.752, 19.93], [2.566, 9.39, 19.598], [2.637, 5.138, 16.77], [4.28, 4.513, 21.655], [8.181, 6.269, 19.719], [9.53, 4.518, 21.653], [3.026, 8.012, 23.24], [5.53, 9.507, 20.039], [10.483, 8.03, 17.982], [9.534, 8.011, 21.655], [9.384, 0.796, 14.491], [3.023, 1.011, 23.237], [6.801, 1.014, 21.851], [5.557, 10.141, 13.798], [0.44, 9.761, 22.135], [5.691, 6.262, 22.139], [1.298, 6.255, 17.99], [9.147, 8.092, 19.543], [9.527, 1.017, 21.652], [1.555, 4.513, 21.85], [9.566, 9.765, 23.603], [9.564, 2.765, 23.604], [4.762, 9.0, 17.726], [9.568, 6.263, 23.61], [6.677, 2.912, 16.316], [0.065, 9.742, 19.951], [1.283, 9.73, 18.171], [9.361, 4.492, 19.6], [6.805, 4.514, 21.849], [1.052, 10.101, 15.858], [8.136, 2.75, 19.745], [7.472, 8.084, 18.063], [4.276, 1.012, 21.654], [7.127, 6.262, 23.667], [4.317, 9.764, 23.612], [2.863, 3.58, 12.448], [6.6, 2.797, 18.387], [8.272, 1.013, 23.236], [2.59, 0.891, 17.702], [4.317, 6.26, 23.608], [8.276, 8.012, 23.239], [1.56, 8.012, 21.848], [3.023, 4.51, 23.238], [7.124, 2.765, 23.666], [6.807, 8.011, 21.85], [5.687, 2.764, 22.138], [7.126, 9.761, 23.665], [9.28, 1.035, 19.58], [3.917, 2.709, 16.052], [5.688, 9.762, 22.139], [5.27, 4.467, 17.895], [8.091, 9.874, 19.714], [0.438, 2.763, 22.135], [0.078, 0.946, 18.06], [8.274, 4.513, 23.238], [1.552, 1.012, 21.848], [1.241, 2.621, 17.948], [0.44, 6.264, 22.139], [5.464, 3.084, 20.013], [6.718, 6.23, 18.239], [4.282, 8.018, 21.657], [4.314, 2.762, 23.607], [2.679, 3.415, 18.986], [4.084, 10.141, 15.451], [4.358, 9.136, 12.443], [3.855, 8.305, 16.013], [0.799, 1.045, 14.811], [0.678, 5.159, 11.988], [7.903, 1.849, 12.784], [5.012, 6.704, 16.792], [2.454, 8.626, 12.451], [2.773, 7.906, 14.612], [2.35, 8.004, 17.211], [4.216, 4.53, 16.253], [2.913, 6.332, 19.276], [7.911, 1.095, 17.739], [1.077, 2.373, 15.885], [4.085, 1.05, 16.729], [0.652, 8.178, 12.899], [9.014, 4.867, 16.334], [0.032, 4.367, 17.88], [7.955, 4.549, 17.982], [0.198, 8.025, 15.179], [5.38, 1.144, 18.025], [8.958, 8.516, 15.012], [7.849, 1.702, 15.88]]}, "structure_after_r2SCAN": {"cell_angstrom": [10.5, 10.5, 29.0], "elements": "O Si O Si O O O Si Si Si Si O O O O O O O Si O O O O O O O O Si Si O O O Si Si Si Si O O O O O Si O Si Si O O Si O O O Si Si Si O O Si O O O O O O O O O O Si Si O O Si O O O O Hf O Hf O Hf O O O O O O O Hf O O O O Hf O Hf Hf Hf Hf Hf O O O O O O O O Hf Hf O O O O O O O O Hf Hf O O Hf O Hf O O Hf O Hf O Hf O O Hf O Hf O Hf Hf O Hf O O O O O Ti Ti O O O Ce O O Ti O O O Ti O Ti O O Ce O O Ti", "tags": "111000110111011110001100110111010010110011110001111000000001000001000001122112111111121221121221221122221211112111222112122222222112112122121122111111111111111111111111", "positions_angstrom": [[7.268, 6.546, 15.388], [3.197, 2.169, 12.303], [7.184, 2.152, 10.329], [8.991, 2.382, 6.435], [5.299, 9.043, 7.334], [9.316, 6.219, 5.349], [10.277, 6.531, 15.401], [10.25, 10.435, 10.466], [4.609, 7.704, 7.917], [2.118, 4.879, 11.446], [7.669, 2.869, 11.703], [1.426, 10.534, 10.314], [9.418, 9.768, 7.696], [9.792, 0.298, 11.952], [7.104, 5.398, 9.836], [2.995, 6.328, 11.384], [4.383, 5.142, 9.591], [3.86, 3.095, 8.222], [1.38, 1.75, 6.794], [6.755, 5.609, 5.342], [1.942, 1.417, 13.033], [4.462, 7.708, 9.545], [10.026, 8.776, 5.348], [5.055, 3.831, 6.083], [6.614, 4.068, 12.038], [9.25, 0.839, 9.554], [8.08, 2.36, 7.789], [4.434, 6.429, 10.549], [9.641, 5.097, 11.353], [8.414, 5.987, 12.034], [10.437, 7.407, 7.547], [9.145, 3.555, 11.422], [5.292, 5.45, 6.015], [2.692, 6.386, 6.366], [2.622, 0.904, 9.523], [8.342, 5.941, 8.975], [5.656, 6.502, 11.598], [9.706, 5.591, 9.796], [0.071, 2.704, 6.707], [8.96, 0.892, 5.73], [1.989, 4.355, 9.9], [8.566, 0.283, 13.08], [8.934, 3.859, 14.919], [5.799, 6.974, 14.809], [9.948, 10.167, 6.198], [8.339, 5.241, 7.534], [8.464, 3.611, 5.516], [7.78, 1.368, 9.054], [5.48, 8.455, 14.243], [4.975, 5.711, 14.198], [4.608, 1.703, 12.884], [4.161, 2.634, 6.7], [5.199, 0.071, 7.849], [8.218, 5.172, 5.915], [0.951, 0.298, 6.196], [2.693, 2.35, 6.028], [10.4, 7.28, 5.916], [2.547, 5.174, 7.459], [3.906, 0.121, 8.827], [10.159, 8.865, 9.971], [8.208, 7.57, 8.816], [5.4, 6.366, 7.382], [3.919, 6.022, 5.332], [6.625, 0.3, 8.557], [1.715, 1.569, 8.357], [3.162, 1.868, 10.681], [4.995, 1.237, 6.723], [9.597, 8.398, 8.546], [3.162, 4.442, 8.787], [3.12, 7.67, 7.26], [1.366, 6.71, 5.514], [6.942, 5.526, 11.456], [7.173, 10.155, 12.389], [1.803, 10.276, 23.094], [1.804, 6.778, 23.098], [6.686, 0.539, 15.074], [4.038, 5.094, 19.06], [1.801, 3.276, 23.094], [6.484, 10.382, 17.73], [0.151, 6.662, 19.337], [3.966, 8.698, 18.981], [5.392, 6.84, 19.257], [0.091, 3.278, 19.351], [2.566, 9.972, 19.099], [2.504, 5.71, 16.194], [4.208, 5.029, 21.085], [8.104, 6.762, 19.138], [9.458, 5.034, 21.083], [2.954, 8.527, 22.67], [5.51, 10.024, 19.443], [10.457, 8.488, 17.431], [9.461, 8.526, 21.085], [9.407, 1.156, 14.378], [2.95, 1.527, 22.667], [6.729, 1.529, 21.281], [5.507, 10.436, 13.391], [0.368, 10.276, 21.565], [5.619, 6.778, 21.569], [1.294, 6.732, 17.578], [9.088, 8.582, 18.975], [9.455, 1.533, 21.082], [1.483, 5.029, 21.28], [9.494, 10.28, 23.033], [9.492, 3.281, 23.034], [4.812, 9.348, 17.197], [9.496, 6.778, 23.04], [6.518, 3.253, 15.664], [-0.005, 10.226, 19.402], [1.239, 10.25, 17.71], [9.244, 4.994, 19.031], [6.733, 5.03, 21.279], [1.051, 10.445, 15.481], [8.044, 3.272, 19.17], [7.486, 8.559, 17.458], [4.204, 1.528, 21.084], [7.055, 6.778, 23.097], [4.245, 10.279, 23.042], [2.902, 3.808, 12.349], [6.508, 3.285, 17.774], [8.2, 1.529, 22.666], [2.503, 1.452, 17.249], [4.245, 6.776, 23.038], [8.204, 8.527, 22.669], [1.488, 8.528, 21.278], [2.951, 5.026, 22.668], [7.052, 3.28, 23.096], [6.735, 8.527, 21.28], [5.615, 3.279, 21.568], [7.054, 10.277, 23.095], [9.175, 1.552, 19.015], [3.761, 3.228, 15.527], [5.616, 10.277, 21.569], [5.181, 4.938, 17.302], [8.039, 10.367, 19.1], [0.365, 3.279, 21.565], [-0.003, 1.435, 17.529], [8.202, 5.029, 22.668], [1.479, 1.528, 21.278], [1.138, 3.144, 17.439], [0.367, 6.779, 21.569], [5.394, 3.576, 19.425], [6.653, 6.747, 17.654], [4.21, 8.534, 21.087], [4.242, 3.278, 23.037], [2.556, 4.081, 18.384], [3.983, 10.572, 15.072], [4.219, 9.582, 12.026], [3.773, 8.752, 15.62], [0.727, 1.445, 14.485], [0.629, 5.233, 11.976], [7.763, 1.934, 13.004], [4.902, 7.11, 16.22], [2.462, 8.719, 12.062], [2.632, 8.33, 14.232], [2.375, 8.481, 16.852], [4.064, 5.032, 15.702], [2.853, 6.843, 18.835], [7.846, 1.645, 17.197], [1.011, 2.88, 15.42], [3.958, 1.577, 16.211], [0.609, 8.38, 12.58], [8.916, 5.327, 15.752], [-0.081, 4.931, 17.3], [7.83, 5.034, 17.389], [0.159, 8.459, 14.753], [5.283, 1.611, 17.462], [8.989, 9.311, 13.912], [7.715, 2.051, 15.256]]}, "run_times": ["melt and quench of 2 cells with the learned potential PET-MAD, 64 runs (168 atoms): 2,931 to 5,860 s each on 4 vCPUs (AMD EPYC).", "r²SCAN relaxation, 128 runs (168 atoms): 215 to 11,271 s each on 16 vCPUs (AMD EPYC, Intel Xeon).", "HSE06 single point, 4 runs (168 atoms): 455 to 694 s each on 16 vCPUs (AMD EPYC)."]}